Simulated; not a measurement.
{"formula": "Sb2S3", "space_group": "Pnma", "property": "a dopant's or impurity's charge states, levels and formation energy", "of": {"defect": "La on Sb's site", "site": ["Sb", "4c", 0.029, 0.25, 0.1735]}, "series": ["Guests on Sb's site in Sb2S3 (Pnma)", "La on Sb's site in different crystals"], "results": {"r²SCAN+rVV10": {"method": {"name": "r²SCAN+rVV10 supercell at one k-point, searched from several starting structures in PBEsol, corrected for its size, and set against HSE06's band edges, with the energies of the states that are stable or nearly so from a larger supercell of 120 atoms at four k-points", "program": "VASP 6.6.1 for the supercells and the alignment of the band edges, and our DFT code for the host's permittivities, gap in HSE06 and competing phases, with our own scripts for the search, the relaxations and the size correction", "known_error": "As it's run here, against 16 measured levels of s and p elements on a site (12 in Si or Ge), this method was 0.09 eV off on average, or 7% of the gap (34% at worst), where guessing mid-gap is 31% off. That passed our mark. It gave no value for 2 more. The tests of the method as it's run here weren't blind: the calculation, and our rules for which values count, were refined after results on those cases had been seen, though nothing was fitted to them. Formation energies were checked only for 8 interstitial 3d metals in Si, and were 0.43 eV (16%) from measured ones on average, and mostly too low.", "formation_energies": "They are VASP's, all raised by 0.01 eV, which is our DFT code's difference from it on single points at a charge of 0, each with its own elements. That is because VASP's PAW files here are lighter."}, "values": {"host_band_gap_in_HSE06_eV": 1.83, "stable_charges": [2, 0, -2], "further_charges_may_be_stable": true, "transition_levels": [{"charges": "+2/0", "above_valence_band_eV": 0.4, "below_conduction_band_eV": 1.43}, {"charges": "0/-2", "above_valence_band_eV": 1.6, "below_conduction_band_eV": 0.23}], "formation_energy_with_fermi_level_at_valence_band_top_eV": {"+2": -0.6, "0": 0.2, "-2": 3.4}, "formation_energy_with_fermi_level_in_mid_gap_eV": 0.2, "growth_for_these_energies": {"favours_the_defect": "most", "chemical_potentials_from_elements_at_0_K_eV": {"La": -5.53, "Sb": 0.0}, "in_equilibrium_with": ["solid La₂S₃ from the Materials Project"]}}, "bader_charges": {"method": "Bader's partition of r²SCAN+rVV10's density in our DFT code, on VASP's structures and spins, in units of e. They are usually much smaller than formal charges.", "by_the_cell's_charge": {"+2": {"guest": 1.93, "atom_that_it_replaces": 1.28, "nearest_neighbours": [{"element": "S", "count": 7, "mean_charge": -0.81, "in_the_perfect_crystal": -0.86}]}, "0": {"guest": 1.93, "atom_that_it_replaces": 1.28, "nearest_neighbours": [{"element": "S", "count": 7, "mean_charge": -0.95, "in_the_perfect_crystal": -0.86}]}, "−2": {"guest": 1.9, "atom_that_it_replaces": 1.28, "nearest_neighbours": [{"element": "S", "count": 7, "mean_charge": -0.96, "in_the_perfect_crystal": -0.86}]}}}, "second_code": {"method": "Our DFT code repeated the stable states in r²SCAN+rVV10 as single points on VASP's structures and spins, with its own PAW files and its own energies of the elements. It then searched each for a lower electronic state, with the spin free and the atoms held. The structures, the band edges, any change in a larger supercell and any hydrogen-like estimate are taken from the first calculation, so those aren't checked.", "levels_above_valence_band": {"(+2/0)": {"VASP_eV": 0.4, "dft_eV": 0.39, "difference_as_percent_of_the_gap": -0.2}}, "formation_energy_from_the_elements_in_mid_gap": {"VASP_eV": -5.34, "dft_eV": -5.33, "difference_as_percent": 0.1}, "search_by_charge": {"+2": "It found no state more than 0.05 eV lower.", "0": "It found no state more than 0.05 eV lower.", "−2": "It found no state more than 0.05 eV lower."}}}, "HSE06": {"method": {"name": "HSE06 supercell at one k-point, with the atoms relaxed from where r²SCAN+rVV10 left them after a search in PBEsol, and corrected for its size, with r²SCAN+rVV10's changes of energy in a larger supercell of 120 atoms at four k-points", "program": "Our DFT code, after the semilocal runs in VASP 6.6.1, with our own scripts for the search, the relaxations and the size correction", "known_error": "As it's run here, against 18 measured levels of s and p elements on a site (13 in Si or Ge), this method was 0.08 eV off on average, or 9% of the gap (36% at worst), and mostly too high, where guessing mid-gap is 32% off. That passed our mark. The tests of the method as it's run here weren't blind: the calculation, and our rules for which values count, were refined after results on those cases had been seen, though nothing was fitted to them."}, "values": {"host_band_gap_eV": 1.84, "stable_charges": null, "transition_levels": [{"charges": "+2/0", "above_valence_band_eV": null, "below_conduction_band_eV": null}, {"charges": "0/-2", "above_valence_band_eV": null, "below_conduction_band_eV": null}]}}, "DD-RSH-CAM": {"method": {"name": "DD-RSH-CAM supercell at one k-point, with the atoms relaxed from where r²SCAN+rVV10 left them after a search in PBEsol, and corrected for its size, with r²SCAN+rVV10's changes of energy in a larger supercell of 120 atoms at four k-points", "program": "Our DFT code, after the semilocal runs in VASP 6.6.1, with our own scripts for the search, the relaxations and the size correction", "known_error": "As it's run here, against 16 measured levels of s and p elements on a site (13 in Si or Ge), this method was 0.10 eV off on average, or 10% of the gap (42% at worst), and mostly too high, where guessing mid-gap is 31% off. That passed our mark. It gave no value for 2 more. The tests of the method as it's run here weren't blind: the calculation, and our rules for which values count, were refined after results on those cases had been seen, though nothing was fitted to them."}, "values": {"host_band_gap_eV": 1.81, "stable_charges": null, "transition_levels": [{"charges": "+2/0", "above_valence_band_eV": null, "below_conduction_band_eV": null}, {"charges": "0/-2", "above_valence_band_eV": null, "below_conduction_band_eV": null}]}}}, "agreement": "This defect has settled charges or levels only in r²SCAN+rVV10, so no other functional confirms them.", "formation_energy_from_the_elements_in_mid_gap": {"about": "The guest comes from its element at 0 K, and any atom that it replaces returns to its own, so no compound limits their chemical potentials. The Fermi level is in the middle of HSE06's gap, and each method has its own lowest charge there. The elements have r²SCAN's structures and magnetic orders in each method, but for weak moments and moves worth under 0.05 eV, and any change that r²SCAN found in a larger supercell is added in each. Unless it's noted otherwise, the r²SCAN and rev-vdW-DF2 values are VASP's, shifted by our DFT code's difference from it on single points in r²SCAN. The HSE06 value comes from the same code and supercells as its levels, with no dispersion forces. The rev-vdW-DF2 value comes from single points in VASP on r²SCAN's structures and spins, at each charge within 0.5 eV of the lowest in r²SCAN. HSE06's and rev-vdW-DF2's formation energies haven't been checked against measurements.", "r²SCAN+rVV10": {"program": "VASP, shifted towards our DFT code", "charge": 0, "energy_eV": -5.33}, "HSE06": {"no_value": "It isn't settled in this method."}, "rev-vdW-DF2": {"program": "VASP, shifted towards our DFT code", "charge": 0, "energy_eV": -4.76}, "agreement": {"on_the_sign": "they agree", "spread_eV": 0.57, "spread_as_percent_of_the_mean_size": 11}}, "explaining_quantities": {"about": "These are for the first supercell, and the charges that came out stable, except those whose energy is only an estimate. Each functional relaxes from the last one's structure, and stops once it's predicted to gain under 8 meV more (16 in r²SCAN, after its first step), so distances may be a few hundredths of an Å off its own minimum, or still the last one's. One k-point can split bonds that should be equal, by as much as 6% for a soft centre in a narrow gap, and so a splitting of that size doesn't show a real distortion. A guest's move off its site may be false too. Orbitals are Kohn–Sham ones at the supercell's one k-point, which misses the band edges, and count from that functional's own valence-band top with no correction for the cell's charge, so they aren't transition levels. The nearest atoms needn't all be bonded.", "host_band_edges_on_r²SCAN+rVV10's_structure_with_the_mean_potentials_aligned": {"r²SCAN+rVV10": {"valence_band_top_eV": 0.0, "conduction_band_bottom_eV": 1.45}, "HSE06": {"valence_band_top_eV": -0.23, "conduction_band_bottom_eV": 1.6}}, "host_static_permittivity_in_r²SCAN_principal_values": [11.1, 76.5, 126.2], "r²SCAN+rVV10": {"moments_and_shares": "within VASP's atomic spheres", "nearest_atoms_of_the_replaced_atom_Å": {"S": [2.53, 2.54, 2.55, 3.11, 3.13, 3.16]}, "by_charge": {"+2": {"nearest_atoms_Å": {"S": [2.86, 2.87, 2.92, 2.92, 2.92, 3.0, 3.0]}, "guest_off_its_site_Å": 0.74, "largest_move_of_a_host_atom_Å": 0.94, "the_cell's_moment_μB": 0, "highest_filled_orbital": {"eV": -0.1, "percent_on_the_guest": 0}, "lowest_empty_orbital": {"eV": 1.61, "percent_on_the_guest": 3}}, "0": {"nearest_atoms_Å": {"S": [2.9, 2.91, 2.94, 2.94, 2.95, 2.96, 3.17]}, "guest_off_its_site_Å": 0.52, "largest_move_of_a_host_atom_Å": 0.15, "the_cell's_moment_μB": 0, "highest_filled_orbital": {"eV": -0.13, "percent_on_the_guest": 1}, "lowest_empty_orbital": {"eV": 1.81, "percent_on_the_guest": 3}}, "-2": {"nearest_atoms_Å": {"S": [2.89, 2.91, 2.95, 2.95, 2.96, 2.97, 3.05]}, "guest_off_its_site_Å": 0.57, "largest_move_of_a_host_atom_Å": 1.0, "the_cell's_moment_μB": 0, "highest_filled_orbital": {"eV": 0.29, "percent_on_the_guest": 0}, "lowest_empty_orbital": {"eV": 1.75, "percent_on_the_guest": 8}}}}, "HSE06": {"moments_and_shares": "Hirshfeld's and Voronoi's, in our DFT code", "nearest_atoms_of_the_replaced_atom_Å": {"S": [2.51, 2.53, 2.53, 3.12]}, "by_charge": {"+2": {"is_settled": false, "nearest_atoms_Å": {"S": [2.85, 2.87, 2.9, 2.91, 2.91, 2.99, 2.99]}, "guest_off_its_site_Å": 0.75, "largest_move_of_a_host_atom_Å": 0.97, "the_cell's_moment_μB": 0, "highest_filled_orbital": {"eV": -0.16, "percent_on_the_guest": 0}, "lowest_empty_orbital": {"eV": 2.1, "percent_on_the_guest": 1}}, "0": {"is_settled": false, "nearest_atoms_Å": {"S": [2.88, 2.88, 2.91, 2.94, 2.95, 2.95, 3.17]}, "guest_off_its_site_Å": 0.53, "largest_move_of_a_host_atom_Å": 0.17, "the_cell's_moment_μB": 0, "highest_filled_orbital": {"eV": -0.18, "percent_on_the_guest": 0}, "lowest_empty_orbital": {"eV": 2.27, "percent_on_the_guest": 1}}, "-2": {"is_settled": false, "nearest_atoms_Å": {"S": [2.87, 2.88, 2.94, 2.95, 2.95, 2.96, 3.04]}, "guest_off_its_site_Å": 0.58, "largest_move_of_a_host_atom_Å": 1.04, "the_cell's_moment_μB": 0, "highest_filled_orbital": {"eV": 0.27, "percent_on_the_guest": 0}, "lowest_empty_orbital": {"eV": 2.2, "percent_on_the_guest": 5}}}}, "DD-RSH-CAM": {"moments_and_shares": "Hirshfeld's and Voronoi's, in our DFT code", "nearest_atoms_of_the_replaced_atom_Å": {"S": [2.51, 2.53, 2.53, 3.12]}, "by_charge": {"+2": {"is_settled": false, "nearest_atoms_Å": {"S": [2.85, 2.88, 2.9, 2.91, 2.91, 2.99, 2.99]}, "guest_off_its_site_Å": 0.75, "largest_move_of_a_host_atom_Å": 0.97, "the_cell's_moment_μB": 0, "highest_filled_orbital": {"eV": -0.17, "percent_on_the_guest": 0}, "lowest_empty_orbital": {"eV": 2.06, "percent_on_the_guest": 1}}, "0": {"is_settled": false, "nearest_atoms_Å": {"S": [2.88, 2.89, 2.92, 2.94, 2.95, 2.95, 3.17]}, "guest_off_its_site_Å": 0.54, "largest_move_of_a_host_atom_Å": 0.16, "the_cell's_moment_μB": 0, "highest_filled_orbital": {"eV": -0.18, "percent_on_the_guest": 0}, "lowest_empty_orbital": {"eV": 2.24, "percent_on_the_guest": 2}}, "-2": {"is_settled": false, "nearest_atoms_Å": {"S": [2.87, 2.88, 2.93, 2.95, 2.96, 2.97, 3.03]}, "guest_off_its_site_Å": 0.59, "largest_move_of_a_host_atom_Å": 1.03, "the_cell's_moment_μB": 0, "highest_filled_orbital": {"eV": 0.3, "percent_on_the_guest": 0}, "lowest_empty_orbital": {"eV": 2.17, "percent_on_the_guest": 5}}}}}, "structure": {"host": {"relaxed_in": "r²SCAN+rVV10", "relaxed_by": "our DFT code", "cell": {"a": 11.467, "b": 3.841, "c": 11.223}, "sites": [["Sb", "4c", 0.029, 0.25, 0.1735], ["Sb", "4c", 0.3524, 0.25, 0.9652], ["S", "4c", 0.0497, 0.25, 0.6223], ["S", "4c", 0.2047, 0.25, 0.3092], ["S", "4c", 0.3759, 0.25, 0.561]], "starting_structure": "a calculated one from the Materials Project"}, "defect_in_r²SCAN+rVV10": {"supercell_vectors_Å": [[0.0, 0.0, -11.223], [0.0, -11.467, 0.0], [-11.522, 0.0, 0.0]], "the_16_nearest_atoms_from_the_guest_by_charge_Å": {"+2": [["S", -1.84, 2.03, 0.85], ["S", 1.82, -0.24, -2.21], ["S", 1.96, 1.69, 1.35], ["S", -0.76, 2.71, -0.78], ["S", -0.1, -1.0, 2.75], ["S", -2.02, -0.23, -2.2], ["S", -0.11, -2.99, -0.08], ["Sb", 3.83, 0.65, 0.13], ["Sb", -4.0, 0.69, -0.12], ["Sb", 1.87, 0.17, 3.8], ["Sb", -2.08, 2.06, -3.13], ["Sb", 1.99, 1.96, -3.28], ["Sb", -0.06, -1.38, -4.13], ["Sb", 1.86, -3.71, 1.74], ["Sb", -2.08, -3.65, 1.74], ["Sb", -2.01, 0.15, 4.18]], "0": [["S", -2.03, 1.54, 1.37], ["S", 2.05, 1.54, 1.38], ["S", -0.01, 2.56, -1.44], ["S", 1.92, -0.39, -2.19], ["S", -1.93, -0.4, -2.2], ["S", 0.0, -1.25, 2.69], ["S", -0.01, -3.16, -0.11], ["Sb", -3.9, 0.55, 0.15], ["Sb", 3.91, 0.54, 0.15], ["Sb", -1.86, 1.91, -3.11], ["Sb", 1.87, 1.91, -3.11], ["Sb", -0.01, -1.52, -4.11], ["Sb", 1.95, -0.1, 3.93], ["Sb", -1.98, -0.1, 3.93], ["Sb", 1.95, -3.88, 1.68], ["Sb", -1.98, -3.88, 1.67]], "-2": [["S", -2.02, 1.59, 1.32], ["S", 2.05, 1.58, 1.34], ["S", -0.01, -1.14, 2.72], ["S", 1.92, -0.37, -2.21], ["S", -1.91, -0.39, -2.23], ["S", -0.02, 2.56, -1.51], ["S", -0.01, -3.04, -0.2], ["Sb", -3.89, 0.58, 0.13], ["Sb", 3.93, 0.53, 0.18], ["Sb", 1.92, 1.95, -3.11], ["Sb", -1.88, 1.89, -3.2], ["Sb", 1.95, -0.01, 3.92], ["Sb", 0.0, -1.5, -4.12], ["Sb", 1.94, -3.68, 1.44], ["Sb", -1.99, 0.01, 3.96], ["Sb", -1.93, -3.75, 1.41]]}}}, "notes": {"on all the methods": ["Charges from +2 to −2 were calculated, in a supercell of 60 atoms whose images lie 11.2 Å apart. There, at one mean-value k-point, away from Γ, VASP relaxed 73 defect structures with PBEsol, and then, with r²SCAN+rVV10, the best at each charge that the defect held. A relaxation stops, often at its first step in the second functional, once it is predicted to gain under 4 meV more in the first or 8 meV in the second (16 after its first step), and that gain is counted. One that runs out of steps may have up to 50 meV left. The size correction (after Kumagai and Oba) uses a static permittivity of 11 to 126 by axis. Of the structures in PBEsol, 28 began from random distortions on the reported site, at charges of +2, 0 and −2, and eleven of these came to no usable end. Where PBEsol left other forms near the best there, the lowest few were relaxed in r²SCAN+rVV10 too. That stage found no clearly lower state that is counted. Since the first supercell's size can decide between close structures, one more of them, at a charge of −2, was relaxed in r²SCAN+rVV10 in a larger one too. No clearly lower state came of that. Each of two sites of Sb had its own search through the charges. The numbers here are for the site Sb1, on which the defect costs least in r²SCAN+rVV10, to within 0.1 eV, in mid-gap.", "The levels on the other site are only for information, and are from r²SCAN+rVV10's energies in the first supercell, counted from HSE06's valence-band top. On Sb2 it costs 0.06 eV more in mid-gap, and has (+2/0) at 0.39 eV; (0/−2) unsettled at 1.40 eV. So a lower state on another site may have been missed.", "An electron that might trap itself beside it wasn't sought.", "This La has its usual valence at a charge of 0, so at −2 the last electrons may be trapped on the host's atoms beside it.", "This La has no valence electron left to give once the defect's charge is 0, so at +2 the further holes are on the host's atoms.", "Only the nearest neighbours are listed, so longer bonds may be left out.", "An element's sites are numbered in the order in which the structure lists them.", "Every value leaves out spin–orbit coupling, which in r²SCAN+rVV10 narrows the host's gap by 0.06 eV (4%).", "The host was relaxed with its symmetry kept. On a coarser k-mesh that both codes took, VASP's gap with the supercell's PAW files differs from our DFT code's in HSE06 by −0.042 eV (−2.3%), and in DD-RSH-CAM by −0.082 eV (−4.5%). The conduction-band bottom is set by our DFT code's gap, so depths below it from VASP's cells would change by as much against VASP's own.", "DD-RSH-CAM's share of exact exchange comes from the electronic permittivity in r²SCAN, and wasn't made self-consistent. Fitted to the screening in the random-phase approximation on r²SCAN's bands, its inverse range is 1.24 Å⁻¹.", "The search can still miss a lower structure. In 91 settled defects of a random sample, twelve further random starting structures at each charge that they held lowered the least energy at some Fermi level by over 0.1 eV in 11, in r²SCAN's first supercell. The median of those falls was 0.4 eV (17% of the gap), and the largest 1.9 eV. Counting unstable charges too, 27 of 424 states fell by over 0.1 eV. This record's values include no such further random structures.", "To scale any error here, 0.1 eV is 5.5% of this crystal's gap in HSE06. The tests and other runs of ours that the methods' notes cite mostly used earlier builds of the programs."], "on r²SCAN+rVV10": ["Aligned by the mean electrostatic potential, HSE06's valence-band top lies 0.23 eV below r²SCAN+rVV10's, and its conduction-band bottom 0.15 eV above r²SCAN+rVV10's, whose gap is 1.45 eV with the supercell's settings. Unless it is said below, a deep level stays put while those edges move, so its depth changes by that edge's shift.", "With r²SCAN+rVV10, VASP also relaxed the states that are stable or nearly so in a larger supercell, of 120 atoms whose images lie 16.0 Å apart, and corrected them likewise. That changed their energies by −0.04 eV at +2, −0.03 eV at 0 and +0.26 eV at −2. In that cell they and the perfect crystal were last relaxed with four k-points in place of one, which by itself changed their energies by up to 0.01 eV. The results include those changes, while the structures are the first cell's. Any other charge takes the change of the nearest one that was repeated. Counting from the valence-band top, the first cell alone gave (+2/0) at 0.39 eV; (0/−2) unsettled at 1.45 eV.", "The level (+2/0) takes more than one electron at once, and there the charge +1 lies at most 0.40 eV higher (which is what a free hole adds to the charge of 0), so the size of any negative U isn't known. The level (0/−2) is where those two charges cross, but the charge −1 may be stable between them, since its hole might trap itself in so polar a crystal, and no distortion that would trap it was calculated. The charge of 0 may not be stable at all, since the state at a charge of −1 may lie lower.", "At a charge of 0, it has 7 S at 2.90 to 3.17 Å, where Sb had 5 S at 2.53 to 3.12 Å, and lies 0.5 Å off the site. At a charge of +2, it has 7 S at 2.86 to 3.00 Å, where Sb had 4 S at 2.53 to 3.12 Å, and lies 0.7 Å off the site, and one S atom has moved 0.9 Å off its site, and two S have formed a bond of 2.07 Å. At a charge of −2, it has 7 S at 2.89 to 3.05 Å, where Sb had 5 S at 2.53 to 3.12 Å, and lies 0.6 Å off the site, and 2 Sb atoms have moved 0.9 to 1.0 Å off their sites.", "Where La has a partly filled d or f shell, its levels are less sure, since r²SCAN misplaces such a shell.", "These further numbers aren't settled. With a calculated band mass of 0.66 free-electron masses, a hydrogen-like model would bind the hole at a charge of −1 by roughly 0.016 eV.", "With the Fermi level less than 0.30 eV above the valence-band top, or less than 0.13 eV below the conduction-band bottom, its energy is below zero, so it would form until it had pushed the Fermi level back.", "The chemical potentials rest on energies at 0 K in r²SCAN+rVV10, by our DFT code, of the elements, the host and any competing phases, each relaxed within its symmetry and searched for lower magnetic states in small cells. Those phases were picked from lists of known and predicted crystals by earlier calculations and learned potentials' estimates, so one may have been missed. Unmeasured cells that seem to be only the host with a little of the guest weren't counted.", "The formation energy depends only on the difference between the two chemical potentials, and other pairs may give the same."], "on HSE06": ["Our DFT code then relaxed the perfect cell and three of the defect's structures in HSE06, on the same lattice but without dispersion forces. The perfect cell's atoms moved by up to 0.03 Å, which gained 0.14 eV, and the defect's structures were given the same moves beforehand. The valence-band top and the gap of 1.84 eV are HSE06's by our DFT code for the crystal's own cell, whose atoms were relaxed likewise, but on a k-mesh and with its symmetry kept. That widened the gap by 0.01 eV.", "At each structure's end our DFT code searched for a lower electronic state, with the net spin free. The atoms were held in that search, so it can miss a state that is lower only once they have moved. For the states that count it found none more than 0.03 eV lower.", "With r²SCAN+rVV10, VASP also relaxed the states that are stable or nearly so in a larger supercell, of 120 atoms whose images lie 16.0 Å apart, and corrected them likewise. That changed their energies by −0.04 eV at +2, −0.03 eV at 0 and +0.26 eV at −2. In that cell they and the perfect crystal were last relaxed with four k-points in place of one, which by itself changed their energies by up to 0.01 eV. HSE06 wasn't run in that cell, and its energies at those charges are given the same changes. Any other charge takes the change of the nearest one that was repeated.", "As the Fermi level rises through the gap, the defect's charge seems to go from +2 to 0, then −2. (+2/0) isn't settled, and came out 0.44 eV above the valence-band top and 1.39 eV below the conduction-band bottom. It takes more than one electron at once, and there the charge +1 lies at most 0.44 eV higher (which is what a free hole adds to the charge of 0), so the size of any negative U isn't known. (0/−2) isn't settled: at a charge of −1, its hole might trap itself in so polar a crystal, and no distortion that would trap it was calculated. Whatever that state's energy, the charges 0 and −2 cross 1.66 eV above the valence-band top and 0.18 eV below the conduction-band bottom. The charge of 0 may not be stable at all, since the state at a charge of −1 may lie lower.", "Counting from the valence-band top, the study from r²SCAN+rVV10's energies, in HSE06's gap of 1.83 eV on r²SCAN's structure, has (+2/0) at 0.40 eV; (0/−2) unsettled at 1.60 eV.", "At a charge of 0, it has 7 S at 2.88 to 3.17 Å, where Sb had 5 S at 2.50 to 3.13 Å, and lies 0.5 Å off the site. At a charge of +2, it has 7 S at 2.85 to 2.99 Å, where Sb had 4 S at 2.50 to 3.13 Å, and lies 0.8 Å off the site, and one S atom has moved 1.0 Å off its site, and two S have formed a bond of 2.07 Å. At a charge of −2, it has 7 S at 2.87 to 3.04 Å, where Sb had 5 S at 2.50 to 3.13 Å, and lies 0.6 Å off the site, and 2 Sb atoms have moved 0.9 to 1.0 Å off their sites.", "The defect's own relaxation in HSE06 gained 0.04 eV at +2, 0.02 eV at 0 and 0.07 eV at −2.", "Where La has a partly filled d or f shell, its levels are less sure, since its starting structures and spins come from semilocal functionals, and a hybrid too can misplace such a shell."], "on DD-RSH-CAM": ["Our DFT code then relaxed the perfect cell and three of the defect's structures in DD-RSH-CAM, on the same lattice but without dispersion forces. The perfect cell's atoms moved by up to 0.03 Å, which gained 0.10 eV, and the defect's structures were given the same moves beforehand. The valence-band top and the gap of 1.81 eV are DD-RSH-CAM's by our DFT code for the crystal's own cell, whose atoms were relaxed likewise, but on a k-mesh and with its symmetry kept. That widened the gap by 0.01 eV. DD-RSH-CAM's share of exact exchange falls from 100% at short range to 9% at long range, which is the inverse of the crystal's electronic permittivity, and is half way between at 0.4 Å.", "At each structure's end our DFT code searched for a lower electronic state, with the net spin free. The atoms were held in that search, so it can miss a state that is lower only once they have moved. For the states that count it found none more than 0.03 eV lower.", "With r²SCAN+rVV10, VASP also relaxed the states that are stable or nearly so in a larger supercell, of 120 atoms whose images lie 16.0 Å apart, and corrected them likewise. That changed their energies by −0.04 eV at +2, −0.03 eV at 0 and +0.26 eV at −2. In that cell they and the perfect crystal were last relaxed with four k-points in place of one, which by itself changed their energies by up to 0.01 eV. DD-RSH-CAM wasn't run in that cell, and its energies at those charges are given the same changes. Any other charge takes the change of the nearest one that was repeated.", "As the Fermi level rises through the gap, the defect's charge seems to go from +2 to 0, then −2. (+2/0) isn't settled, and came out 0.44 eV above the valence-band top and 1.37 eV below the conduction-band bottom. It takes more than one electron at once, and there the charge +1 lies at most 0.44 eV higher (which is what a free hole adds to the charge of 0), so the size of any negative U isn't known. (0/−2) isn't settled: at a charge of −1, its hole might trap itself in so polar a crystal, and no distortion that would trap it was calculated. Whatever that state's energy, the charges 0 and −2 cross 1.64 eV above the valence-band top and 0.17 eV below the conduction-band bottom. The charge of 0 may not be stable at all, since the state at a charge of −1 may lie lower.", "Counting from the valence-band top, the study from r²SCAN+rVV10's energies, in HSE06's gap of 1.8 eV, has (+2/0) at 0.40 eV; (0/−2) unsettled at 1.60 eV. That puts (+2/0) 1.43 eV below HSE06's conduction-band bottom.", "At a charge of 0, it has 7 S at 2.88 to 3.17 Å, where Sb had 5 S at 2.50 to 3.13 Å, and lies 0.5 Å off the site. At a charge of +2, it has 7 S at 2.85 to 2.99 Å, where Sb had 4 S at 2.50 to 3.13 Å, and lies 0.8 Å off the site, and one S atom has moved 1.0 Å off its site, and two S have formed a bond of 2.07 Å. At a charge of −2, it has 7 S at 2.87 to 3.03 Å, where Sb had 5 S at 2.50 to 3.13 Å, and lies 0.6 Å off the site, and 2 Sb atoms have moved 0.9 to 1.0 Å off their sites.", "The defect's own relaxation in DD-RSH-CAM gained 0.03 eV at +2, 0.02 eV at 0 and 0.06 eV at −2.", "Where La has a partly filled d or f shell, its levels are less sure, since its starting structures and spins come from semilocal functionals, and a hybrid too can misplace such a shell."]}, "run_times": ["HSE06 single point, with a search for lower states, in our DFT code (60 atoms): 132 s on 8 vCPUs (AMD EPYC).", "HSE06 relaxation, with a search for lower states, in our DFT code (60 atoms): 11 s on one H100.", "HSE06 band edges of the host in our DFT code, 2 runs (20 atoms): 21 to 49 s each on 16 vCPUs (AMD EPYC, Intel Xeon).", "HSE06 relaxation of the host's own cell in our DFT code (20 atoms): 162 s on 8 vCPUs (Intel Xeon).", "HSE06 relaxation, with a search for lower states, in our DFT code, 3 runs (60 atoms): 199 to 308 s each on 8 vCPUs (AMD EPYC, Intel Xeon).", "DD-RSH-CAM single point, with a search for lower states, in our DFT code (60 atoms): 189 s on 8 vCPUs (AMD EPYC).", "DD-RSH-CAM relaxation, with a search for lower states, in our DFT code, 4 runs (60 atoms): 157 to 333 s each on 8 vCPUs (AMD EPYC).", "DD-RSH-CAM band edges of the host in our DFT code, 2 runs (20 atoms): 25 to 55 s each on 16 vCPUs (AMD EPYC, Intel Xeon).", "DD-RSH-CAM relaxation of the host's own cell in our DFT code (20 atoms): 129 s on 8 vCPUs (AMD EPYC).", "HSE06 single point of a reference in our DFT code, 2 runs (2 to 4 atoms): 18 to 62 s each on 8 vCPUs (AMD EPYC).", "r²SCAN+rVV10 single point, with a search for lower states, in our DFT code, 4 runs (60 atoms): 34 to 120 s each on 8 vCPUs (AMD EPYC, Intel Xeon).", "r²SCAN+rVV10 single point of a reference in our DFT code, 2 runs (2 to 4 atoms): 6 to 11 s each on 8 vCPUs (Intel Xeon)."]}